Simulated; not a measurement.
{"formula": "C6H17BClN", "space_group": "P2_1", "property": "orbital make-up of the electronic states", "method": {"name": "r²SCAN+rVV10, with Löwdin's projections of the states", "program": "our DFT code", "known_error": "In our tests on 61 crystals, our DFT code and VASP agreed within 0.05 eV on a centre and 1 point on a share nine times in ten, but another choice of orbitals often changes a share by 10 to 60% of itself, and typically moves a centre by 0.1 eV, or by 0.3 for an early metal's d and 0.7 for a metal's p."}, "notes": ["Our DFT code projects the states on free atoms' orbitals, made orthogonal by Löwdin's method, and our own script averages over energy, so counts and shares are approximate.", "A shell's centre is the mean energy of the middle 80% of its filled states, over all its element's atoms, and its marks are the means around their 10% and 90% points. Its count includes its share of the bonds, so a formally empty shell has one too.", "Energies are from the valence-band top, and states are counted down to −12 eV. A shell may have gaps between its marks, so its centre is a mean and needn't be a level. Weight in a distant band can pull a mark far out, and the centre too.", "The shares of the highest filled and the lowest empty state are means over any states that are degenerate with them. Those within 0.3 eV can differ, since a flatter band nearby can outweigh that state.", "The remaining notes are on the crystal's structure and ground state.", "In a crystal of molecules, the gap in r²SCAN+rVV10 was typically 35 to 45% narrower than by G₀W₀ in our tests."], "caution": "Some of these results are doubtful; see the notes after them.", "structure": {"cell": {"a": 6.027, "b": 10.487, "c": 6.926, "beta": 112.43}, "sites": [["C", "2a", 0.0117, 0, 0.3669], ["C", "2a", 0.0367, 0.9078, 0.5421], ["C", "2a", 0.0489, 0.1254, 0.836], ["C", "2a", 0.2065, 0.8521, 0.9074], ["C", "2a", 0.2643, 0.072, 0.8012], ["C", "2a", 0.4013, 0.8597, 0.1236], ["H", "2a", 0.0527, 0.5931, 0.6073], ["H", "2a", 0.0271, 0.0835, 0.9716], ["H", "2a", 0.0627, 0.8106, 0.4985], ["H", "2a", 0.0328, 0.8803, 0.909], ["H", "2a", 0.1187, 0.6141, 0.2994], ["H", "2a", 0.0797, 0.2273, 0.8683], ["H", "2a", 0.1218, 0.4623, 0.7777], ["H", "2a", 0.1251, 0.4086, 0.4226], ["H", "2a", 0.1794, 0.0126, 0.3445], ["H", "2a", 0.1881, 0.7545, 0.8488], ["H", "2a", 0.2955, 0.1222, 0.676], ["H", "2a", 0.3477, 0.8028, 0.2305], ["H", "2a", 0.3414, 0.4254, 0.114], ["H", "2a", 0.4323, 0.9568, 0.1847], ["H", "2a", 0.4261, 0.0832, 0.9417], ["H", "2a", 0.4298, 0.3216, 0.874], ["H", "2a", 0.4908, 0.4612, 0.421], ["B", "2a", 0.4987, 0.9006, 0.7225], ["N", "2a", 0.2481, 0.9328, 0.7441], ["Cl", "2a", 0.4864, 0.2249, 0.3341]], "relaxed_in": "r²SCAN+rVV10", "starting_structure": "a measured one from the Crystallography Open Database"}, "values": {"filled_shells": {"C 2p": {"electrons_per_atom": 3.1, "centre_eV": -4.06, "lower_mark_eV": -7.5, "upper_mark_eV": -2.2}, "H 1s": {"electrons_per_atom": 0.7, "centre_eV": -4.11, "lower_mark_eV": -9.1, "upper_mark_eV": -1.6}, "B 2p": {"electrons_per_atom": 2.1, "centre_eV": -2.27, "lower_mark_eV": -5.4, "upper_mark_eV": -0.4}, "N 2p": {"electrons_per_atom": 3.4, "centre_eV": -5.5, "lower_mark_eV": -10.0, "upper_mark_eV": -1.8}, "Cl 3p": {"electrons_per_atom": 5.4, "centre_eV": -1.35, "lower_mark_eV": -3.9, "upper_mark_eV": -0.1}}, "shares_within_0.3_eV_of_the_valence_band_top_percent": {"Cl 3p": 58, "H 1s": 23, "B 2p": 13, "C 2p": 4, "the rest": 1}, "shares_within_0.3_eV_of_the_conduction_band_bottom_percent": {"H 1s": 39, "C 2p": 10, "B 2p": 9, "Cl 3p": 1, "the rest": 41}, "shares_of_the_highest_filled_state_percent": {"Cl 3p": 59, "H 1s": 22, "B 2p": 13, "C 2p": 4, "the rest": 1}, "shares_of_the_lowest_empty_state_percent": {"H 1s": 40, "C 2p": 10, "B 2p": 8, "the rest": 41}}, "ground_state": {"method": "r²SCAN+rVV10", "program": "our DFT code", "energy_above_hull_meV_per_atom": 116, "magnetic_order": "none"}, "notes_on_the_results": {"notes": ["What a shell has below the lowest energy that is counted, as in the 2s bands of N, O and F, is left out, so its count can be short. That limit may run through a band here, so the marks and centres of N 2p may depend on it.", "The rest of the states lies in shells that aren't named, such as most elements' outer s, or in no orbital, as between the atoms. At the conduction-band bottom it is so large that the named shells are a poor description.", "The remaining notes are on the crystal's structure and ground state.", "Its volume ends 7% smaller than in the measured structure from which it began. The calculation leaves out thermal and zero-point expansion."]}, "run_times": {"this_property": ["Our DFT code, r²SCAN+rVV10 single point with density of states (52 atoms, 60 k-points, 540-point k-mesh for the density of states): 3.4 min on 16 vCPUs (Intel Xeon)."]}}